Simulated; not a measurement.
{"material": "TiRh₃ on GaN(000-1)", "family": "contacts to nitride semiconductors", "design": {"semiconductor": "GaN", "face": "(000-1)", "contact": "TiRh3"}, "name": "TiRh₃ on GaN(000-1)", "semiconductor": "GaN", "semiconductor_face": "(000-1)", "contact": "TiRh3", "contact_structure": "relaxed from COD 1537861", "contact_space_group": "Pm-3m", "spin": "none, so any magnetic order is left out", "terminating_element": null, "segregated_element": null, "method": "Periodic cells of alternating semiconductor and contact, each with two interfaces and its own orientation of the contact, which takes the strain. The learned potential PET-MAD chose each cell's endings and arrangement. Our DFT code then relaxed all but the semiconductor's middle in r²SCAN (PAW, 480 eV). A barrier joins r²SCAN's Fermi level to the bulk's HSE06 band edges through the electrostatic potential in that middle, with spin–orbit coupling in the valence edge. It is the named face's, and the interface energy is the mean of that face's and the opposite one's. The interface energy is against the bulk semiconductor and the strained contact, whose strain energy is the learned potential's, at the chemical potentials given, which are in the middle of any range that is left free, and against the pure element for any added atoms. That with no reservoir has each cell at the potentials that favour it least, of those that the two crystals allow. A relaxation has settled once its forces are under 0.12 eV/Å and the next step promises under 0.03 eV, or once they are under 0.35 eV/Å and two steps have gained under 0.03 eV.", "check_against_measurements": {"summary": "This method failed its comparison with measurements on such contacts. Against published electron barriers of 13 contacts on GaN and AlN, it was 1.16 eV off (root mean square), though studies of n-type and p-type layers differ by more than that among themselves. Within one study, the difference between two contacts was 1.00 eV off, which is worse than the 0.42 eV of predicting none. AlGaN₂, BN, most compounds and interface energies are unchecked. That comparison came before the search was made to favour stoichiometric faces, and a rerun of most of its cases was still worse than predicting none. The calculated gaps of GaN and AlN are 3.15 and 5.61 eV, against a measured 3.43 (Liu et al., MRS Proceedings) and 6.02 (Physical Review B 82, 075208, 2010). So these values are this method's, and aren't known to be a real contact's.", "properties": {}}, "notes": ["on this polar face the barrier is rough, as the potential's slope in the semiconductor's middle is followed in a straight line to the face", "every interface is clean and at 0 K; the search lets the outer 3 to 4 Å of each crystal mix, which for a reactive metal can take up most or all of the contact, as that may be only 11 Å thick", "the search is short and can miss the lowest arrangement, and the barriers have no image lowering or band bending", "the k-mesh is shifted to leave out the zone's centre, so states at a band's very edge aren't sampled; a negative barrier means that the Fermi level lies in the band, and its size is rough", "VASP supplied the band edges' small steps from the k-mesh to the true extrema, and the spin–orbit shift", "in choosing the cells, any more or less N than a stoichiometric face has was priced at whichever end of the semiconductor's range of chemical potentials favours it least", "the search could add or remove outer atoms, so the element that meets the contact needn't be the one that usually ends this face"], "caution": "Some of these results are doubtful; see the notes after them.", "electron_barrier_eV": 0.5, "hole_barrier_eV": 2.65, "hse06_band_gap_eV": 3.15, "interface_energy_J_per_m2": 1.35, "interface_energy_with_no_reservoir_J_per_m2": 2.58, "values_are": "means over the cells", "cells_without_a_result": 0, "barrier_standard_error_eV": 0.27, "barrier_standard_error_is": "from the 0.27 eV by which such a contact's cells usually scatter", "chemical_potentials_against_the_elements_eV": {"Ga": -0.65, "N": -0.65, "Ti": -1.35, "Rh": -0.45}, "cells": [{"contact_face": "(111)", "contact_strains_percent": [2.2, 2.2], "area_angstrom2": 26.4, "formula": "Ga27N27Rh18Ti9", "electron_barrier_eV": 0.5, "hole_barrier_eV": 2.65, "interface_energy_J_per_m2": 1.35, "rough_electron_barrier_at_the_opposite_face_eV": 0.33, "k_mesh": [6, 6, 1], "largest_force_eV_per_angstrom": 0.065, "relaxation_settled": true, "thickest_mixed_layer_angstrom": 2.4, "contact_atoms": 27, "contact_atoms_over_3.6_angstrom_from_the_semiconductors": 16, "structure_from_the_learned_potential": {"lattice_angstrom": [[4.783, 2.761, 0.0], [-4.783, 2.761, 0.0], [0.056, 2.357, 38.766]], "species": ["Ti", "Rh", "Rh", "Rh", "Ga", "Ga", "Rh", "Ti", "Ga", "N", "Ti", "N", "N", "N", "Ga", "Ga", "N", "Ga", "N", "Ga", "Ga", "Ga", "N", "N", "N", "Ga", "Ga", "Ga", "N", "N", "N", "Ga", "Ga", "Ga", "N", "N", "N", "Ga", "Ga", "Ga", "N", "N", "N", "Ga", "Ga", "Ga", "N", "N", "N", "Ga", "Ga", "Ga", "N", "N", "N", "Ga", "Ga", "Ga", "N", "N", "N", "Ti", "Ti", "Rh", "Rh", "Rh", "Rh", "Rh", "Ti", "Ti", "Rh", "Rh", "Rh", "Ti", "Rh", "Rh", "Rh", "Ti", "Rh", "Rh", "Rh"], "cartesian_positions_angstrom": [[1.031, 3.701, -15.291], [1.082, 1.029, -15.206], [3.433, 2.418, -15.157], [-1.356, 2.422, -15.142], [-0.363, 1.263, -13.185], [-2.87, 2.576, -13.147], [-0.393, 4.012, -12.879], [1.523, 2.774, -10.933], [-1.543, 2.808, -10.875], [0.083, 3.633, -9.96], [-0.011, -0.055, -10.721], [3.139, 3.659, -10.132], [1.577, 0.975, -10.092], [-0.006, 5.532, -7.496], [-1.614, 0.92, -8.112], [1.598, 0.932, -8.096], [-1.607, 2.75, -7.482], [0.013, 3.661, -8.019], [1.612, 2.751, -7.444], [-1.599, 2.756, -5.5], [-0.0, 0.005, -5.505], [1.604, 2.757, -5.484], [-3.189, 3.676, -4.881], [3.193, 3.682, -4.879], [-0.001, 3.682, -4.893], [-3.188, 3.682, -2.917], [3.188, 3.682, -2.917], [0.0, 3.682, -2.917], [-1.594, 2.761, -2.277], [0.0, 0.0, -2.277], [1.594, 2.761, -2.277], [-1.594, 2.761, -0.32], [0.0, 0.0, -0.32], [1.594, 2.761, -0.32], [-3.188, 3.682, 0.32], [3.188, 3.682, 0.32], [0.0, 3.682, 0.32], [-3.188, 3.682, 2.277], [3.188, 3.682, 2.277], [0.0, 3.682, 2.277], [-1.594, 2.761, 2.917], [0.0, 0.0, 2.917], [1.594, 2.761, 2.917], [-1.594, 2.765, 4.862], [0.002, 0.004, 4.856], [1.594, 2.764, 4.856], [-3.19, 3.687, 5.52], [3.189, 3.68, 5.513], [0.002, 3.687, 5.515], [3.189, 3.668, 7.442], [0.007, 3.694, 7.446], [1.588, 0.933, 7.454], [-1.591, 2.751, 8.075], [0.003, 0.007, 8.128], [1.587, 2.776, 8.129], [-1.595, 2.717, 9.973], [1.546, 2.808, 10.069], [0.054, 0.043, 10.07], [-3.102, 3.716, 10.679], [-0.087, 3.704, 10.74], [3.189, 3.645, 10.78], [-1.522, 4.556, 12.248], [-1.467, 1.658, 12.725], [-3.667, 3.289, 12.728], [0.659, 3.294, 12.814], [-0.53, 0.56, 14.761], [1.888, 1.952, 14.792], [-2.901, 1.969, 14.847], [-0.54, 3.37, 15.028], [-3.682, 3.376, 17.056], [1.107, 3.346, 17.047], [-1.291, 1.954, 17.041], [-1.312, 4.74, 17.038], [2.689, 3.352, 19.222], [-2.088, 3.351, 19.214], [0.294, 4.736, 19.226], [0.304, 1.972, 19.225], [-0.497, 3.332, 21.481], [-0.486, 0.599, 21.427], [1.917, 1.963, 21.402], [-2.865, 1.978, 21.396]]}, "structure_relaxed_in_r2scan": {"lattice_angstrom": [[4.783, 2.761, 0.0], [-4.783, 2.761, 0.0], [0.236, 2.649, 38.752]], "species": ["Ti", "Rh", "Rh", "Rh", "Ga", "Ga", "Rh", "Ti", "Ga", "N", "Ti", "N", "N", "N", "Ga", "Ga", "N", "Ga", "N", "Ga", "Ga", "Ga", "N", "N", "N", "Ga", "Ga", "Ga", "N", "N", "N", "Ga", "Ga", "Ga", "N", "N", "N", "Ga", "Ga", "Ga", "N", "N", "N", "Ga", "Ga", "Ga", "N", "N", "N", "Ga", "Ga", "Ga", "N", "N", "N", "Ga", "Ga", "Ga", "N", "N", "N", "Ti", "Ti", "Rh", "Rh", "Rh", "Rh", "Rh", "Ti", "Ti", "Rh", "Rh", "Rh", "Ti", "Rh", "Rh", "Rh", "Ti", "Rh", "Rh", "Rh"], "cartesian_positions_angstrom": [[0.932, 3.382, -15.324], [0.864, 0.633, -15.17], [3.19, 2.095, -15.17], [-1.479, 2.071, -15.121], [-0.071, 1.602, -13.087], [-2.907, 2.31, -13.144], [-0.498, 4.212, -12.896], [1.51, 2.811, -10.885], [-1.558, 2.892, -10.943], [0.094, 3.707, -9.966], [-0.027, 0.039, -10.771], [3.161, 3.723, -10.124], [1.591, 1.014, -10.062], [0.009, 5.566, -7.478], [-1.592, 0.958, -8.14], [1.615, 0.962, -8.111], [-1.586, 2.785, -7.472], [0.026, 3.703, -8.045], [1.627, 2.789, -7.444], [-1.589, 2.775, -5.51], [0.007, 0.025, -5.514], [1.612, 2.778, -5.498], [-3.18, 3.696, -4.872], [3.2, 3.7, -4.867], [0.007, 3.7, -4.88], [-3.188, 3.682, -2.917], [3.188, 3.682, -2.917], [0.0, 3.682, -2.917], [-1.594, 2.761, -2.277], [0.0, 0.0, -2.277], [1.594, 2.761, -2.277], [-1.594, 2.761, -0.32], [0.0, 0.0, -0.32], [1.594, 2.761, -0.32], [-3.188, 3.682, 0.32], [3.188, 3.682, 0.32], [0.0, 3.682, 0.32], [-3.188, 3.682, 2.277], [3.188, 3.682, 2.277], [0.0, 3.682, 2.277], [-1.594, 2.761, 2.917], [0.0, 0.0, 2.917], [1.594, 2.761, 2.917], [-1.592, 2.768, 4.874], [0.005, 0.007, 4.868], [1.597, 2.767, 4.867], [-3.186, 3.691, 5.511], [3.192, 3.684, 5.505], [0.005, 3.691, 5.505], [3.195, 3.678, 7.456], [0.014, 3.703, 7.456], [1.593, 0.941, 7.466], [-1.584, 2.766, 8.059], [0.01, 0.015, 8.115], [1.594, 2.783, 8.115], [-1.583, 2.732, 9.983], [1.548, 2.818, 10.086], [0.051, 0.049, 10.09], [-3.1, 3.722, 10.666], [-0.072, 3.718, 10.73], [3.193, 3.674, 10.734], [-1.598, 4.491, 12.296], [-1.506, 1.574, 12.753], [-3.699, 3.276, 12.753], [0.685, 3.293, 12.84], [-0.536, 0.523, 14.8], [1.877, 1.875, 14.794], [-2.92, 1.948, 14.867], [-0.569, 3.324, 15.035], [-3.714, 3.309, 17.111], [1.083, 3.294, 17.029], [-1.313, 1.91, 17.043], [-1.347, 4.696, 17.039], [2.676, 3.31, 19.221], [-2.105, 3.293, 19.222], [0.262, 4.69, 19.229], [0.289, 1.931, 19.233], [-0.526, 3.274, 21.482], [-0.506, 0.554, 21.427], [1.903, 1.904, 21.402], [-2.914, 1.903, 21.388]]}}], "notes_on_the_results": {"notes": ["in its cell the two crystals have mixed, so the interface isn't abrupt: the barrier there is that of the mixed layer found, and not of the contact's own crystal and face, and the interface energy includes the heat of that reaction, as far as this thin cell and short search let it go", "the search could add or remove atoms at the chemical potentials given, as if from a reservoir, and the interface energy includes what that gained; had the two crystals been their only source, with pure elements left over, the same cells would give 2.58 J/m², or less if those elements reacted in turn"]}, "run_times": ["structure search with the learned potential PET-MAD, 2 runs (81 to 124 atoms): 410 to 790 s each on 16 vCPUs (AMD EPYC).", "r²SCAN relaxation in our DFT code (81 atoms): 192 s on 16 vCPUs (AMD EPYC).", "r²SCAN single point in our DFT code (81 atoms): 367 s on 16 vCPUs (AMD EPYC)."]}